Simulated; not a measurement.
{"formula": "Cu2PdSiS4", "space_group": "I-42m", "property": "plasma frequency and Fermi velocity", "method": {"name": "r²SCAN", "program": "The DFT code and BoltzTraP2 26.3.1", "known_error": "In our tests on 28 metals, its plasma frequencies missed the measured ones by 13% in the median and were mostly too high, most of all in the magnets Fe and FeSn, at 1.7 and 2.6 times the measured."}, "notes": ["BoltzTraP2 interpolated the bands from 330 irreducible k-points. The sums over the Fermi surface are at 300 K, without spin–orbit coupling. The plasma frequency is Drude's, unscreened. All electrons are taken to have one mean free path λ, which isn't calculated. Correlations that make electrons heavier are left out."], "values": {"plasma_frequency_eV": 1.88, "rms_fermi_velocity_1e5_m_per_s": 2.32, "resistivity_times_mean_free_path_1e-16_ohm_m2": 37.1, "lowest_plasma_frequency_eV": 1.5, "highest_plasma_frequency_eV": 2.04, "resistivity_times_mean_free_path_along_best_axis_1e-16_ohm_m2": 32.4, "resistivity_times_mean_free_path_along_worst_axis_1e-16_ohm_m2": 51.8}, "structure": {"cell": {"a": 5.411, "c": 9.807}, "sites": [["Cu", "4d", 0, 0.5, 0.25], ["Pd", "2a", 0, 0, 0], ["Si", "2b", 0, 0, 0.5], ["S", "8i", 0.2296, 0.2296, 0.3766]], "relaxed_in": "r²SCAN", "starting_structure": "a calculated one from the Alexandria database"}, "ground_state": {"method": "r²SCAN", "program": "dft", "energy_above_hull_meV_per_atom": 88, "magnetic_order": "none"}, "notes_on_the_results": {"notes": ["The plasma frequency is 2.04 eV in the ab plane and 1.50 along c, with a root mean square of 1.88. On their own k-mesh, these sums have 0.45 states per eV and atom at the Fermi level.", "The resistivity times λ is 32.4 × 10⁻¹⁶ Ω m² in the ab plane and 51.8 along c, with a harmonic mean of 37.1."]}, "run_times": {"this_property": ["r²SCAN single point with band energies, 2 runs (8 atoms, 300 k-points): 22 s (bands at 66 k-points) and 33 s (bands at 153 k-points) on 4 vCPUs (Intel Xeon).", "r²SCAN single point with band energies, 3 runs (8 atoms, 300 k-points): from 9 s (bands at 330 k-points) to 23 s (bands at 320 k-points) on 16 vCPUs, summing to 41 s.", "BoltzTraP2, band interpolation and Boltzmann transport, 3 runs (8 atoms, 4 bands): from 3 s (66 irreducible k-points) to 3 s (330 irreducible k-points) on 4 vCPUs (AMD EPYC), summing to 9 s.", "Together these used 15 vCPU-minutes."]}}